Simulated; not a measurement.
{"material": "amorphous Ga₀.₉Ba₀.₁O₁.₄₅ on 4H-SiC", "family": "amorphous insulators on GaN and silicon carbide", "design": {"channel": "4H-SiC", "host": "Ga", "guest": "Ba", "share": 0.1, "nitrogen": 0}, "what": "one periodic stack of amorphous Ga₀.₉Ba₀.₁O₁.₄₅ and 4H-SiC(0001), with two interfaces", "formula": "Ba5Ga42C120H24O80Si120", "method": "Quenched from the melt with the learned potential PET-MAD, and partly relaxed in r²SCAN with the channel's inner planes held. The barriers use this stack's line-up, HSE06 edges for the channel, and dielectric-dependent PBE0 edges for the vibrating glass. The channel is two mirrored halves, whose backs are capped with hydrogen and face each other across a gap.", "check_against_measurements": {"summary": "Barriers for holes were compared with 18 photoemission values from three groups, mostly of simple oxides on GaN. A change of insulator within one group's values was 0.63 eV off, against 1.03 eV for predicting no change, but among the metal oxides alone it was hardly better than predicting no change. Barriers for electrons failed the same check (1.6 eV off, no better than no change), and oxynitrides, the interface's own dipole and the other properties are unchecked.", "properties": {"barrier for holes": {"bar": "missed, with an error in a change of 0.63 eV, where 0.5 was allowed and predicting no change gives 1.03", "least_change_taken_as_resolved": "0.65 eV"}}, "failed": {"barrier for electrons": "an error in a change of 1.63 eV, against a bar of 0.50 and 1.60 for predicting no change"}}, "known_limit": "Against 12 measured cases on GaN and SiC, ten of this method's conduction edges were within about 0.8 eV, as often high as low. MgO's was about 3 eV too low, and that of an oxide of Al and Ti 1.5 eV too high. So a change in the barrier for electrons between insulators was no better than predicting none.", "caveats": ["By our own rule, a cell is partly crystallised if its cations' strongest Bragg peak is over half a perfect crystal's. Glassy ones have 0.15 to 0.4 of it, and some lie between.", "The hybrid's gaps of these glasses can miss those of real films by about 2 eV either way. Silica's is 9.9 eV against a measured 8.9 (Afanas'ev and Stesmans, 2000), and MgO's barriers on GaN are 2.3 eV for holes and 0.1 for electrons, against a measured 1.2 and 2.8 (Supardan and colleagues, 2019)."], "quench_ps": 13.8, "partly_crystallised": false, "strongest_bragg_peak_of_the_cations": 0.236, "barriers_ev": {"electrons": -0.564, "holes": 2.524}, "r2scan_gap_at_one_k_point_ev": 1.643, "largest_force_left_ev_angstrom": 0.064, "structure_from_learned_potential": {"lattice_angstrom": [[9.228, 5.328, 0.0], [-9.228, 5.328, 0.0], [0.0, 0.0, 46.185]], "sites_fractional": [["Si", 0.0027, 0.5073, 0.5933], ["Si", 0.1685, 0.8402, 0.592], ["Si", 0.9994, 0.0089, 0.5931], ["Si", 0.1634, 0.3385, 0.5944], ["Si", 0.3362, 0.6732, 0.5963], ["Si", 0.3321, 0.1729, 0.5923], ["Si", 0.5015, 0.505, 0.5925], ["Si", 0.6677, 0.8367, 0.5926], ["Si", 0.4965, 0.0056, 0.5941], ["Si", 0.6625, 0.3355, 0.5933], ["Si", 0.8349, 0.6714, 0.5922], ["Si", 0.8312, 0.1707, 0.5916], ["C", 0.1695, 0.6724, 0.5801], ["C", 0.3324, 0.0056, 0.5792], ["C", 0.166, 0.1733, 0.5796], ["C", 0.3325, 0.5046, 0.5811], ["C", 0.5002, 0.8384, 0.5809], ["C", 0.4992, 0.3374, 0.5791], ["C", 0.6682, 0.6706, 0.5791], ["C", 0.8325, 0.0039, 0.5789], ["C", 0.6639, 0.1702, 0.5795], ["C", 0.833, 0.5028, 0.5802], ["C", 0.0004, 0.8396, 0.5798], ["C", 0.9997, 0.3395, 0.5798], ["Si", 0.1677, 0.6675, 0.5391], ["Si", 0.3333, 0.0008, 0.5386], ["Si", 0.1665, 0.168, 0.5388], ["Si", 0.3328, 0.5009, 0.5396], ["Si", 0.4996, 0.834, 0.5395], ["Si", 0.4998, 0.3338, 0.5386], ["Si", 0.6669, 0.6672, 0.5385], ["Si", 0.8331, 0.0004, 0.5385], ["Si", 0.6657, 0.1669, 0.5388], ["Si", 0.8332, 0.5001, 0.539], ["Si", 0.0, 0.8346, 0.5388], ["Si", 0.0003, 0.3347, 0.5389], ["C", 0.1667, 0.5, 0.5253], ["C", 0.3333, 0.8333, 0.5253], ["C", 0.1667, 1.0, 0.5253], ["C", 0.3333, 0.3333, 0.5253], ["C", 0.5, 0.6667, 0.5253], ["C", 0.5, 0.1667, 0.5253], ["C", 0.6667, 0.5, 0.5253], ["C", 0.8333, 0.8333, 0.5253], ["C", 0.6667, 1.0, 0.5253], ["C", 0.8333, 0.3333, 0.5253], ["C", 0.0, 0.6667, 0.5253], ["C", 0.0, 0.1667, 0.5253], ["Si", 0.1667, 0.5, 0.4843], ["Si", 0.3333, 0.8333, 0.4843], ["Si", 0.1667, 1.0, 0.4843], ["Si", 0.3333, 0.3333, 0.4843], ["Si", 0.5, 0.6667, 0.4843], ["Si", 0.5, 0.1667, 0.4843], ["Si", 0.6667, 0.5, 0.4843], ["Si", 0.8333, 0.8333, 0.4843], ["Si", 0.6667, 1.0, 0.4843], ["Si", 0.8333, 0.3333, 0.4843], ["Si", 0.0, 0.6667, 0.4843], ["Si", 0.0, 0.1667, 0.4843], ["C", 0.1667, 0.6667, 0.4707], ["C", 0.3333, 0.0, 0.4707], ["C", 0.1667, 0.1667, 0.4707], ["C", 0.3333, 0.5, 0.4707], ["C", 0.5, 0.8333, 0.4707], ["C", 0.5, 0.3333, 0.4707], ["C", 0.6667, 0.6667, 0.4707], ["C", 0.8333, 0.0, 0.4707], ["C", 0.6667, 0.1667, 0.4707], ["C", 0.8333, 0.5, 0.4707], ["C", 0.0, 0.8333, 0.4707], ["C", 0.0, 0.3333, 0.4707], ["Si", 0.1667, 0.6667, 0.4298], ["Si", 0.3333, 0.0, 0.4298], ["Si", 0.1667, 0.1667, 0.4298], ["Si", 0.3333, 0.5, 0.4298], ["Si", 0.5, 0.8333, 0.4298], ["Si", 0.5, 0.3333, 0.4298], ["Si", 0.6667, 0.6667, 0.4298], ["Si", 0.8333, 0.0, 0.4298], ["Si", 0.6667, 0.1667, 0.4298], ["Si", 0.8333, 0.5, 0.4298], ["Si", 0.0, 0.8333, 0.4298], ["Si", 0.0, 0.3333, 0.4298], ["C", 1.0, 0.5, 0.4163], ["C", 0.1667, 0.8333, 0.4163], ["C", 0.0, 0.0, 0.4163], ["C", 0.1667, 0.3333, 0.4163], ["C", 0.3333, 0.6667, 0.4163], ["C", 0.3333, 0.1667, 0.4163], ["C", 0.5, 0.5, 0.4163], ["C", 0.6667, 0.8333, 0.4163], ["C", 0.5, 1.0, 0.4163], ["C", 0.6667, 0.3333, 0.4163], ["C", 0.8333, 0.6667, 0.4163], ["C", 0.8333, 0.1667, 0.4163], ["Si", 1.0, 0.5, 0.3753], ["Si", 0.1667, 0.8333, 0.3753], ["Si", 0.0, 0.0, 0.3753], ["Si", 0.1667, 0.3333, 0.3753], ["Si", 0.3333, 0.6667, 0.3753], ["Si", 0.3333, 0.1667, 0.3753], ["Si", 0.5, 0.5, 0.3753], ["Si", 0.6667, 0.8333, 0.3753], ["Si", 0.5, 1.0, 0.3753], ["Si", 0.6667, 0.3333, 0.3753], ["Si", 0.8333, 0.6667, 0.3753], ["Si", 0.8333, 0.1667, 0.3753], ["C", 0.1667, 0.6667, 0.3616], ["C", 0.3333, 0.0, 0.3616], ["C", 0.1667, 0.1667, 0.3616], ["C", 0.3333, 0.5, 0.3616], ["C", 0.5, 0.8333, 0.3616], ["C", 0.5, 0.3333, 0.3616], ["C", 0.6667, 0.6667, 0.3616], ["C", 0.8333, 0.0, 0.3616], ["C", 0.6667, 0.1667, 0.3616], ["C", 0.8333, 0.5, 0.3616], ["C", 0.0, 0.8333, 0.3616], ["C", 0.0, 0.3333, 0.3616], ["H", 0.1667, 0.6667, 0.3385], ["H", 0.3333, 0.0, 0.3385], ["H", 0.1667, 0.1667, 0.3385], ["H", 0.3333, 0.5, 0.3385], ["H", 0.5, 0.8333, 0.3385], ["H", 0.5, 0.3333, 0.3385], ["H", 0.6667, 0.6667, 0.3385], ["H", 0.8333, 0.0, 0.3385], ["H", 0.6667, 0.1667, 0.3385], ["H", 0.8333, 0.5, 0.3385], ["H", 0.0, 0.8333, 0.3385], ["H", 0.0, 0.3333, 0.3385], ["Si", 0.9977, 0.5038, 0.9991], ["Si", 0.1688, 0.8321, 0.0006], ["Si", 0.9995, 0.0034, 0.0005], ["Si", 0.165, 0.3328, 0.9992], ["Si", 0.3343, 0.6644, 0.0004], ["Si", 0.3289, 0.1618, 0.9987], ["Si", 0.4975, 0.4974, 0.9981], ["Si", 0.6661, 0.8337, 0.9993], ["Si", 0.4981, 0.0001, 0.0002], ["Si", 0.6668, 0.3349, 0.9985], ["Si", 0.8337, 0.6707, 0.9994], ["Si", 0.8296, 0.1679, 0.0], ["C", 0.1673, 0.6657, 0.0137], ["C", 0.3319, 0.999, 0.0138], ["C", 0.1665, 0.1685, 0.0135], ["C", 0.3321, 0.4973, 0.013], ["C", 0.4999, 0.8334, 0.0134], ["C", 0.4974, 0.3311, 0.012], ["C", 0.6641, 0.6653, 0.0126], ["C", 0.8312, 0.0006, 0.0136], ["C", 0.6642, 0.1671, 0.0134], ["C", 0.8316, 0.5023, 0.0134], ["C", 0.0022, 0.8358, 0.0133], ["C", 0.9995, 0.3354, 0.0125], ["Si", 0.1666, 0.6663, 0.0545], ["Si", 0.333, 0.0, 0.0545], ["Si", 0.1669, 0.1673, 0.0543], ["Si", 0.333, 0.4991, 0.0542], ["Si", 0.5003, 0.8335, 0.0544], ["Si", 0.4996, 0.3331, 0.0536], ["Si", 0.666, 0.6659, 0.0539], ["Si", 0.8327, 1.0, 0.0544], ["Si", 0.6661, 0.1668, 0.0543], ["Si", 0.8328, 0.5004, 0.0541], ["Si", 0.0005, 0.8337, 0.0543], ["Si", 0.0002, 0.3339, 0.054], ["C", 0.1667, 0.5, 0.068], ["C", 0.3333, 0.8333, 0.068], ["C", 0.1667, 1.0, 0.068], ["C", 0.3333, 0.3333, 0.068], ["C", 0.5, 0.6667, 0.068], ["C", 0.5, 0.1667, 0.068], ["C", 0.6667, 0.5, 0.068], ["C", 0.8333, 0.8333, 0.068], ["C", 0.6667, 1.0, 0.068], ["C", 0.8333, 0.3333, 0.068], ["C", 0.0, 0.6667, 0.068], ["C", 0.0, 0.1667, 0.068], ["Si", 0.1667, 0.5, 0.109], ["Si", 0.3333, 0.8333, 0.109], ["Si", 0.1667, 1.0, 0.109], ["Si", 0.3333, 0.3333, 0.109], ["Si", 0.5, 0.6667, 0.109], ["Si", 0.5, 0.1667, 0.109], ["Si", 0.6667, 0.5, 0.109], ["Si", 0.8333, 0.8333, 0.109], ["Si", 0.6667, 1.0, 0.109], ["Si", 0.8333, 0.3333, 0.109], ["Si", 0.0, 0.6667, 0.109], ["Si", 0.0, 0.1667, 0.109], ["C", 0.1667, 0.6667, 0.1227], ["C", 0.3333, 0.0, 0.1227], ["C", 0.1667, 0.1667, 0.1227], ["C", 0.3333, 0.5, 0.1227], ["C", 0.5, 0.8333, 0.1227], ["C", 0.5, 0.3333, 0.1227], ["C", 0.6667, 0.6667, 0.1227], ["C", 0.8333, 0.0, 0.1227], ["C", 0.6667, 0.1667, 0.1227], ["C", 0.8333, 0.5, 0.1227], ["C", 0.0, 0.8333, 0.1227], ["C", 0.0, 0.3333, 0.1227], ["Si", 0.1667, 0.6667, 0.1636], ["Si", 0.3333, 0.0, 0.1636], ["Si", 0.1667, 0.1667, 0.1636], ["Si", 0.3333, 0.5, 0.1636], ["Si", 0.5, 0.8333, 0.1636], ["Si", 0.5, 0.3333, 0.1636], ["Si", 0.6667, 0.6667, 0.1636], ["Si", 0.8333, 0.0, 0.1636], ["Si", 0.6667, 0.1667, 0.1636], ["Si", 0.8333, 0.5, 0.1636], ["Si", 0.0, 0.8333, 0.1636], ["Si", 0.0, 0.3333, 0.1636], ["C", 1.0, 0.5, 0.1771], ["C", 0.1667, 0.8333, 0.1771], ["C", 0.0, 0.0, 0.1771], ["C", 0.1667, 0.3333, 0.1771], ["C", 0.3333, 0.6667, 0.1771], ["C", 0.3333, 0.1667, 0.1771], ["C", 0.5, 0.5, 0.1771], ["C", 0.6667, 0.8333, 0.1771], ["C", 0.5, 1.0, 0.1771], ["C", 0.6667, 0.3333, 0.1771], ["C", 0.8333, 0.6667, 0.1771], ["C", 0.8333, 0.1667, 0.1771], ["Si", 1.0, 0.5, 0.2181], ["Si", 0.1667, 0.8333, 0.2181], ["Si", 0.0, 0.0, 0.2181], ["Si", 0.1667, 0.3333, 0.2181], ["Si", 0.3333, 0.6667, 0.2181], ["Si", 0.3333, 0.1667, 0.2181], ["Si", 0.5, 0.5, 0.2181], ["Si", 0.6667, 0.8333, 0.2181], ["Si", 0.5, 1.0, 0.2181], ["Si", 0.6667, 0.3333, 0.2181], ["Si", 0.8333, 0.6667, 0.2181], ["Si", 0.8333, 0.1667, 0.2181], ["C", 0.1667, 0.6667, 0.2317], ["C", 0.3333, 0.0, 0.2317], ["C", 0.1667, 0.1667, 0.2317], ["C", 0.3333, 0.5, 0.2317], ["C", 0.5, 0.8333, 0.2317], ["C", 0.5, 0.3333, 0.2317], ["C", 0.6667, 0.6667, 0.2317], ["C", 0.8333, 0.0, 0.2317], ["C", 0.6667, 0.1667, 0.2317], ["C", 0.8333, 0.5, 0.2317], ["C", 0.0, 0.8333, 0.2317], ["C", 0.0, 0.3333, 0.2317], ["H", 0.1667, 0.6667, 0.2549], ["H", 0.3333, 0.0, 0.2549], ["H", 0.1667, 0.1667, 0.2549], ["H", 0.3333, 0.5, 0.2549], ["H", 0.5, 0.8333, 0.2549], ["H", 0.5, 0.3333, 0.2549], ["H", 0.6667, 0.6667, 0.2549], ["H", 0.8333, 0.0, 0.2549], ["H", 0.6667, 0.1667, 0.2549], ["H", 0.8333, 0.5, 0.2549], ["H", 0.0, 0.8333, 0.2549], ["H", 0.0, 0.3333, 0.2549], ["Ga", 0.3245, 0.5453, 0.8752], ["O", 0.5211, 0.8124, 0.7535], ["O", 0.8225, 0.8564, 0.6723], ["Ga", 0.0251, 0.5035, 0.8933], ["O", 0.1712, 0.5189, 0.6829], ["O", 0.1367, 0.6334, 0.7347], ["O", 0.849, 0.3512, 0.6717], ["O", 0.6451, 0.3262, 0.6289], ["O", 0.2603, 0.8045, 0.7826], ["Ga", 0.5174, 0.5692, 0.8189], ["O", 0.971, 0.9641, 0.8374], ["O", 0.2735, 0.9788, 0.7312], ["Ga", 0.2938, 0.9889, 0.7721], ["Ga", 0.8413, 0.3225, 0.766], ["Ga", 0.1661, 0.4726, 0.7338], ["Ga", 0.6971, 0.9772, 0.7639], ["O", 0.3668, 0.7447, 0.8655], ["O", 0.8467, 0.6748, 0.6286], ["O", 0.9701, 0.4707, 0.7906], ["Ba", 0.4675, 0.2358, 0.8738], ["Ga", 0.968, 0.1549, 0.7182], ["Ga", 0.1656, 0.184, 0.653], ["Ga", 0.5032, 0.3607, 0.6545], ["O", 0.7097, 0.7507, 0.914], ["O", 0.7031, 0.9532, 0.8383], ["O", 0.6702, 0.3345, 0.9636], ["Ga", 0.8801, 0.8361, 0.7494], ["O", 0.6897, 0.345, 0.8243], ["O", 0.1683, 0.8436, 0.628], ["O", 0.4854, 0.4974, 0.9623], ["O", 0.1307, 0.4371, 0.8716], ["O", 0.2353, 0.5144, 0.7725], ["O", 0.0148, 0.5243, 0.6293], ["Ga", 0.3086, 0.7829, 0.9429], ["O", 0.1744, 0.8197, 0.9641], ["O", 0.1452, 0.3311, 0.6301], ["O", 0.9966, 0.9866, 0.7234], ["Ga", 0.9809, 0.2039, 0.9418], ["O", 0.879, 0.5365, 0.9153], ["Ga", 0.3319, 0.3785, 0.9378], ["O", 0.6595, 0.2074, 0.9095], ["O", 0.7726, 0.0141, 0.7269], ["O", 0.9981, 0.031, 0.6284], ["O", 0.478, 0.9881, 0.9651], ["O", 0.8275, 0.1788, 0.9647], ["O", 0.4699, 0.7194, 0.8109], ["O", 0.4575, 0.2989, 0.7301], ["Ga", 0.6016, 0.1616, 0.8096], ["O", 0.0113, 0.7347, 0.6847], ["Ga", 0.5068, 0.8633, 0.8393], ["Ga", 0.4428, 0.1308, 0.7141], ["Ga", 0.6923, 0.6826, 0.6515], ["O", 0.4696, 0.1522, 0.7812], ["Ga", 0.3351, 0.6896, 0.671], ["O", 0.8483, 0.6951, 0.9642], ["O", 0.9947, 0.7514, 0.7471], ["O", 0.1789, 0.8943, 0.8584], ["Ga", 0.0587, 0.6656, 0.7745], ["O", 0.3417, 0.6607, 0.9649], ["O", 0.3286, 0.1788, 0.6281], ["O", 0.4881, 0.026, 0.8358], ["Ga", 0.2079, 0.0425, 0.9315], ["Ga", 0.7941, 0.869, 0.8198], ["O", 0.9979, 0.0181, 0.9653], ["O", 0.1618, 0.3264, 0.962], ["Ga", 0.5373, 0.0433, 0.9278], ["O", 0.6354, 0.5262, 0.6754], ["O", 0.1583, 0.2814, 0.7311], ["Ga", 0.8045, 0.3563, 0.9365], ["Ga", 0.3271, 0.0015, 0.6538], ["Ba", 0.8021, 0.4999, 0.711], ["Ga", 0.8272, 0.0139, 0.6512], ["O", 0.1704, 0.0188, 0.7937], ["O", 0.6731, 0.8351, 0.9638], ["O", 0.1679, 0.6903, 0.9114], ["O", 0.5749, 0.0874, 0.7261], ["O", 0.6843, 0.0425, 0.6688], ["O", 0.3935, 0.543, 0.9127], ["Ga", 0.6854, 0.2038, 0.6537], ["Ga", 0.8801, 0.5029, 0.8232], ["O", 0.5153, 0.7741, 0.6918], ["O", 0.9542, 0.3367, 0.918], ["O", 0.4801, 0.8464, 0.9201], ["O", 0.2709, 0.2239, 0.9126], ["O", 0.3032, 0.8469, 0.6809], ["Ga", 0.998, 0.9075, 0.6884], ["Ga", 0.013, 0.6829, 0.6465], ["O", 0.7074, 0.6746, 0.8272], ["O", 0.3427, 0.6795, 0.6312], ["O", 0.9117, 0.0539, 0.9164], ["O", 0.9974, 0.1786, 0.676], ["Ga", 0.5429, 0.7114, 0.9331], ["O", 0.3455, 0.9928, 0.9107], ["Ga", 0.6092, 0.9706, 0.7036], ["O", 0.0325, 0.8691, 0.9228], ["Ga", 0.5486, 0.6924, 0.7256], ["O", 0.713, 0.6922, 0.7325], ["O", 0.1761, 0.0293, 0.6721], ["O", 0.4911, 0.1779, 0.6741], ["Ba", 0.1843, 0.282, 0.7989], ["O", 0.5231, 0.5136, 0.6275], ["O", 0.9317, 0.5227, 0.8605], ["Ga", 0.3612, 0.7033, 0.7786], ["Ga", 0.8588, 0.8814, 0.9384], ["Ga", 0.09, 0.8932, 0.8247], ["O", 0.9501, 0.3215, 0.7351], ["O", 0.4617, 0.436, 0.7886], ["Ga", 0.9919, 0.6828, 0.9425], ["O", 0.8203, 0.9152, 0.7796], ["O", 0.9911, 0.5187, 0.9641], ["O", 0.3304, 0.3257, 0.6737], ["O", 0.4832, 0.0199, 0.629], ["Ba", 0.8634, 0.7198, 0.8771], ["Ga", 0.3344, 0.3521, 0.7127], ["Ga", 0.1716, 0.7935, 0.7138], ["O", 0.7359, 0.1413, 0.785], ["Ba", 0.8917, 0.1621, 0.8715], ["O", 0.7241, 0.3996, 0.7606], ["Ga", 0.5389, 0.3445, 0.769], ["Ga", 0.0256, 0.3742, 0.6605], ["O", 0.6835, 0.8319, 0.628], ["Ga", 0.2685, 0.8337, 0.8829], ["O", 0.8258, 0.1685, 0.6268], ["O", 0.9794, 0.7028, 0.809], ["O", 0.3157, 0.1498, 0.9636], ["O", 0.3953, 0.4634, 0.8485], ["O", 0.3732, 0.5328, 0.7224]]}, "structure_after_r2scan": {"lattice_angstrom": [[9.228, 5.328, 0.0], [-9.228, 5.328, 0.0], [0.0, 0.0, 46.185]], "sites_fractional": [["Si", 0.0031, 0.5027, 0.5934], ["Si", 0.1693, 0.8361, 0.5922], ["Si", 0.0005, 0.0045, 0.5931], ["Si", 0.1641, 0.3341, 0.5946], ["Si", 0.3367, 0.6689, 0.5963], ["Si", 0.3334, 0.17, 0.5925], ["Si", 0.5027, 0.5018, 0.5929], ["Si", 0.6687, 0.8326, 0.593], ["Si", 0.4978, 0.0016, 0.5941], ["Si", 0.6635, 0.3317, 0.5937], ["Si", 0.8358, 0.6675, 0.5925], ["Si", 0.8318, 0.1662, 0.5919], ["C", 0.1698, 0.6687, 0.5803], ["C", 0.3333, 0.0024, 0.5796], ["C", 0.1669, 0.1697, 0.5798], ["C", 0.3332, 0.5009, 0.5814], ["C", 0.5012, 0.8349, 0.5811], ["C", 0.5004, 0.3346, 0.5794], ["C", 0.6689, 0.6672, 0.5793], ["C", 0.8333, 0.0003, 0.5791], ["C", 0.6651, 0.167, 0.5798], ["C", 0.8335, 0.4992, 0.5805], ["C", 0.0013, 0.836, 0.58], ["C", 0.0001, 0.3354, 0.5801], ["Si", 0.1677, 0.6668, 0.5392], ["Si", 0.3333, 0.0003, 0.5387], ["Si", 0.1667, 0.1675, 0.5389], ["Si", 0.3329, 0.5001, 0.5396], ["Si", 0.4999, 0.8335, 0.5396], ["Si", 0.5001, 0.3335, 0.5387], ["Si", 0.6671, 0.6667, 0.5386], ["Si", 0.8331, 0.9997, 0.5386], ["Si", 0.6659, 0.1665, 0.5389], ["Si", 0.8331, 0.4994, 0.539], ["Si", 0.0001, 0.834, 0.5388], ["Si", 0.0004, 0.3341, 0.539], ["C", 0.1667, 0.5, 0.5253], ["C", 0.3333, 0.8333, 0.5253], ["C", 0.1667, 1.0, 0.5253], ["C", 0.3333, 0.3333, 0.5253], ["C", 0.5, 0.6667, 0.5253], ["C", 0.5, 0.1667, 0.5253], ["C", 0.6667, 0.5, 0.5253], ["C", 0.8333, 0.8333, 0.5253], ["C", 0.6667, 1.0, 0.5253], ["C", 0.8333, 0.3333, 0.5253], ["C", 0.0, 0.6667, 0.5253], ["C", 0.0, 0.1667, 0.5253], ["Si", 0.1667, 0.5, 0.4843], ["Si", 0.3333, 0.8333, 0.4843], ["Si", 0.1667, 1.0, 0.4843], ["Si", 0.3333, 0.3333, 0.4843], ["Si", 0.5, 0.6667, 0.4843], ["Si", 0.5, 0.1667, 0.4843], ["Si", 0.6667, 0.5, 0.4843], ["Si", 0.8333, 0.8333, 0.4843], ["Si", 0.6667, 1.0, 0.4843], ["Si", 0.8333, 0.3333, 0.4843], ["Si", 0.0, 0.6667, 0.4843], ["Si", 0.0, 0.1667, 0.4843], ["C", 0.1667, 0.6667, 0.4707], ["C", 0.3333, 0.0, 0.4707], ["C", 0.1667, 0.1667, 0.4707], ["C", 0.3333, 0.5, 0.4707], ["C", 0.5, 0.8333, 0.4707], ["C", 0.5, 0.3333, 0.4707], ["C", 0.6667, 0.6667, 0.4707], ["C", 0.8333, 0.0, 0.4707], ["C", 0.6667, 0.1667, 0.4707], ["C", 0.8333, 0.5, 0.4707], ["C", 0.0, 0.8333, 0.4707], ["C", 0.0, 0.3333, 0.4707], ["Si", 0.1667, 0.6667, 0.4298], ["Si", 0.3333, 0.0, 0.4298], ["Si", 0.1667, 0.1667, 0.4298], ["Si", 0.3333, 0.5, 0.4298], ["Si", 0.5, 0.8333, 0.4298], ["Si", 0.5, 0.3333, 0.4298], ["Si", 0.6667, 0.6667, 0.4298], ["Si", 0.8333, 0.0, 0.4298], ["Si", 0.6667, 0.1667, 0.4298], ["Si", 0.8333, 0.5, 0.4298], ["Si", 0.0, 0.8333, 0.4298], ["Si", 0.0, 0.3333, 0.4298], ["C", 1.0, 0.5, 0.4163], ["C", 0.1667, 0.8333, 0.4163], ["C", 0.0, 0.0, 0.4163], ["C", 0.1667, 0.3333, 0.4163], ["C", 0.3333, 0.6667, 0.4163], ["C", 0.3333, 0.1667, 0.4163], ["C", 0.5, 0.5, 0.4163], ["C", 0.6667, 0.8333, 0.4163], ["C", 0.5, 1.0, 0.4163], ["C", 0.6667, 0.3333, 0.4163], ["C", 0.8333, 0.6667, 0.4163], ["C", 0.8333, 0.1667, 0.4163], ["Si", 1.0, 0.5, 0.3753], ["Si", 0.1667, 0.8333, 0.3753], ["Si", 0.0, 0.0, 0.3753], ["Si", 0.1667, 0.3333, 0.3753], ["Si", 0.3333, 0.6667, 0.3753], ["Si", 0.3333, 0.1667, 0.3753], ["Si", 0.5, 0.5, 0.3753], ["Si", 0.6667, 0.8333, 0.3753], ["Si", 0.5, 1.0, 0.3753], ["Si", 0.6667, 0.3333, 0.3753], ["Si", 0.8333, 0.6667, 0.3753], ["Si", 0.8333, 0.1667, 0.3753], ["C", 0.1667, 0.6667, 0.3616], ["C", 0.3333, 0.0, 0.3616], ["C", 0.1667, 0.1667, 0.3616], ["C", 0.3333, 0.5, 0.3616], ["C", 0.5, 0.8333, 0.3616], ["C", 0.5, 0.3333, 0.3616], ["C", 0.6667, 0.6667, 0.3616], ["C", 0.8333, 0.0, 0.3616], ["C", 0.6667, 0.1667, 0.3616], ["C", 0.8333, 0.5, 0.3616], ["C", 0.0, 0.8333, 0.3616], ["C", 0.0, 0.3333, 0.3616], ["H", 0.1667, 0.6667, 0.3385], ["H", 0.3333, 0.0, 0.3385], ["H", 0.1667, 0.1667, 0.3385], ["H", 0.3333, 0.5, 0.3385], ["H", 0.5, 0.8333, 0.3385], ["H", 0.5, 0.3333, 0.3385], ["H", 0.6667, 0.6667, 0.3385], ["H", 0.8333, 0.0, 0.3385], ["H", 0.6667, 0.1667, 0.3385], ["H", 0.8333, 0.5, 0.3385], ["H", 0.0, 0.8333, 0.3385], ["H", 0.0, 0.3333, 0.3385], ["Si", 0.9977, 0.5011, 0.9999], ["Si", 0.1684, 0.8299, 0.0009], ["Si", 0.9989, 0.0009, 0.0008], ["Si", 0.1654, 0.3302, 0.9994], ["Si", 0.3338, 0.6629, 0.0006], ["Si", 0.329, 0.1603, 0.9993], ["Si", 0.4979, 0.4964, 0.9988], ["Si", 0.6661, 0.8314, 0.9998], ["Si", 0.4982, 0.9975, 0.0006], ["Si", 0.6668, 0.3325, 0.9987], ["Si", 0.8336, 0.668, 1.0], ["Si", 0.8299, 0.1655, 0.0004], ["C", 0.167, 0.664, 0.0139], ["C", 0.3321, 0.9974, 0.0138], ["C", 0.1662, 0.166, 0.0137], ["C", 0.3319, 0.4959, 0.0131], ["C", 0.4998, 0.8314, 0.0137], ["C", 0.4978, 0.3298, 0.012], ["C", 0.6644, 0.6636, 0.0129], ["C", 0.8311, 0.9988, 0.0138], ["C", 0.6644, 0.1652, 0.0135], ["C", 0.8313, 0.4999, 0.0136], ["C", 0.0021, 0.834, 0.0134], ["C", 0.9998, 0.3331, 0.0127], ["Si", 0.1666, 0.666, 0.0546], ["Si", 0.3329, 0.9996, 0.0546], ["Si", 0.1667, 0.1668, 0.0544], ["Si", 0.3328, 0.4988, 0.0542], ["Si", 0.5002, 0.8331, 0.0544], ["Si", 0.4997, 0.3328, 0.0537], ["Si", 0.6659, 0.6655, 0.0541], ["Si", 0.8325, 0.9997, 0.0545], ["Si", 0.6661, 0.1663, 0.0543], ["Si", 0.8325, 0.4999, 0.0542], ["Si", 0.0007, 0.8336, 0.0544], ["Si", 0.0003, 0.3335, 0.0541], ["C", 0.1667, 0.5, 0.068], ["C", 0.3333, 0.8333, 0.068], ["C", 0.1667, 1.0, 0.068], ["C", 0.3333, 0.3333, 0.068], ["C", 0.5, 0.6667, 0.068], ["C", 0.5, 0.1667, 0.068], ["C", 0.6667, 0.5, 0.068], ["C", 0.8333, 0.8333, 0.068], ["C", 0.6667, 1.0, 0.068], ["C", 0.8333, 0.3333, 0.068], ["C", 0.0, 0.6667, 0.068], ["C", 0.0, 0.1667, 0.068], ["Si", 0.1667, 0.5, 0.109], ["Si", 0.3333, 0.8333, 0.109], ["Si", 0.1667, 1.0, 0.109], ["Si", 0.3333, 0.3333, 0.109], ["Si", 0.5, 0.6667, 0.109], ["Si", 0.5, 0.1667, 0.109], ["Si", 0.6667, 0.5, 0.109], ["Si", 0.8333, 0.8333, 0.109], ["Si", 0.6667, 1.0, 0.109], ["Si", 0.8333, 0.3333, 0.109], ["Si", 0.0, 0.6667, 0.109], ["Si", 0.0, 0.1667, 0.109], ["C", 0.1667, 0.6667, 0.1227], ["C", 0.3333, 0.0, 0.1227], ["C", 0.1667, 0.1667, 0.1227], ["C", 0.3333, 0.5, 0.1227], ["C", 0.5, 0.8333, 0.1227], ["C", 0.5, 0.3333, 0.1227], ["C", 0.6667, 0.6667, 0.1227], ["C", 0.8333, 0.0, 0.1227], ["C", 0.6667, 0.1667, 0.1227], ["C", 0.8333, 0.5, 0.1227], ["C", 0.0, 0.8333, 0.1227], ["C", 0.0, 0.3333, 0.1227], ["Si", 0.1667, 0.6667, 0.1636], ["Si", 0.3333, 0.0, 0.1636], ["Si", 0.1667, 0.1667, 0.1636], ["Si", 0.3333, 0.5, 0.1636], ["Si", 0.5, 0.8333, 0.1636], ["Si", 0.5, 0.3333, 0.1636], ["Si", 0.6667, 0.6667, 0.1636], ["Si", 0.8333, 0.0, 0.1636], ["Si", 0.6667, 0.1667, 0.1636], ["Si", 0.8333, 0.5, 0.1636], ["Si", 0.0, 0.8333, 0.1636], ["Si", 0.0, 0.3333, 0.1636], ["C", 1.0, 0.5, 0.1771], ["C", 0.1667, 0.8333, 0.1771], ["C", 0.0, 0.0, 0.1771], ["C", 0.1667, 0.3333, 0.1771], ["C", 0.3333, 0.6667, 0.1771], ["C", 0.3333, 0.1667, 0.1771], ["C", 0.5, 0.5, 0.1771], ["C", 0.6667, 0.8333, 0.1771], ["C", 0.5, 1.0, 0.1771], ["C", 0.6667, 0.3333, 0.1771], ["C", 0.8333, 0.6667, 0.1771], ["C", 0.8333, 0.1667, 0.1771], ["Si", 1.0, 0.5, 0.2181], ["Si", 0.1667, 0.8333, 0.2181], ["Si", 0.0, 0.0, 0.2181], ["Si", 0.1667, 0.3333, 0.2181], ["Si", 0.3333, 0.6667, 0.2181], ["Si", 0.3333, 0.1667, 0.2181], ["Si", 0.5, 0.5, 0.2181], ["Si", 0.6667, 0.8333, 0.2181], ["Si", 0.5, 1.0, 0.2181], ["Si", 0.6667, 0.3333, 0.2181], ["Si", 0.8333, 0.6667, 0.2181], ["Si", 0.8333, 0.1667, 0.2181], ["C", 0.1667, 0.6667, 0.2317], ["C", 0.3333, 0.0, 0.2317], ["C", 0.1667, 0.1667, 0.2317], ["C", 0.3333, 0.5, 0.2317], ["C", 0.5, 0.8333, 0.2317], ["C", 0.5, 0.3333, 0.2317], ["C", 0.6667, 0.6667, 0.2317], ["C", 0.8333, 0.0, 0.2317], ["C", 0.6667, 0.1667, 0.2317], ["C", 0.8333, 0.5, 0.2317], ["C", 0.0, 0.8333, 0.2317], ["C", 0.0, 0.3333, 0.2317], ["H", 0.1667, 0.6667, 0.2549], ["H", 0.3333, 0.0, 0.2549], ["H", 0.1667, 0.1667, 0.2549], ["H", 0.3333, 0.5, 0.2549], ["H", 0.5, 0.8333, 0.2549], ["H", 0.5, 0.3333, 0.2549], ["H", 0.6667, 0.6667, 0.2549], ["H", 0.8333, 0.0, 0.2549], ["H", 0.6667, 0.1667, 0.2549], ["H", 0.8333, 0.5, 0.2549], ["H", 0.0, 0.8333, 0.2549], ["H", 0.0, 0.3333, 0.2549], ["Ga", 0.3262, 0.519, 0.876], ["O", 0.5348, 0.7887, 0.7545], ["O", 0.8252, 0.8435, 0.6728], ["Ga", 0.0334, 0.493, 0.8943], ["O", 0.1762, 0.5026, 0.6831], ["O", 0.1509, 0.6136, 0.7357], ["O", 0.8509, 0.3323, 0.6721], ["O", 0.646, 0.3176, 0.6296], ["O", 0.2766, 0.7807, 0.7837], ["Ga", 0.5254, 0.5377, 0.82], ["O", 0.9833, 0.9296, 0.8376], ["O", 0.2828, 0.9545, 0.7322], ["Ga", 0.3094, 0.9636, 0.7727], ["Ga", 0.8504, 0.3003, 0.7664], ["Ga", 0.1763, 0.4504, 0.735], ["Ga", 0.7108, 0.9531, 0.7643], ["O", 0.3767, 0.7204, 0.8662], ["O", 0.8485, 0.6681, 0.629], ["O", 0.9785, 0.4483, 0.791], ["Ba", 0.4598, 0.2035, 0.8741], ["Ga", 0.9767, 0.1362, 0.718], ["Ga", 0.1705, 0.1729, 0.6528], ["Ga", 0.5045, 0.3508, 0.6536], ["O", 0.7057, 0.7307, 0.9157], ["O", 0.7167, 0.9075, 0.8417], ["O", 0.6724, 0.3306, 0.9637], ["Ga", 0.8914, 0.8133, 0.7489], ["O", 0.711, 0.3197, 0.8259], ["O", 0.1703, 0.8361, 0.6285], ["O", 0.4858, 0.495, 0.9628], ["O", 0.132, 0.4179, 0.8723], ["O", 0.2442, 0.4888, 0.7737], ["O", 0.0142, 0.5149, 0.6296], ["Ga", 0.3135, 0.785, 0.9427], ["O", 0.1744, 0.8172, 0.9643], ["O", 0.146, 0.3217, 0.6306], ["O", 0.0051, 0.9659, 0.7234], ["Ga", 0.9817, 0.1897, 0.9424], ["O", 0.8834, 0.5269, 0.9162], ["Ga", 0.3328, 0.3579, 0.939], ["O", 0.6671, 0.1933, 0.91], ["O", 0.7817, 0.9942, 0.7271], ["O", 0.0009, 0.0228, 0.6286], ["O", 0.4785, 0.9829, 0.9654], ["O", 0.829, 0.1744, 0.9649], ["O", 0.4805, 0.6892, 0.8117], ["O", 0.4614, 0.272, 0.7314], ["Ga", 0.6198, 0.1388, 0.8106], ["O", 0.0134, 0.7179, 0.6851], ["Ga", 0.522, 0.8329, 0.8405], ["Ga", 0.448, 0.106, 0.7143], ["Ga", 0.6923, 0.6716, 0.6516], ["O", 0.485, 0.1246, 0.7828], ["Ga", 0.3369, 0.6743, 0.6709], ["O", 0.8485, 0.6897, 0.9647], ["O", 0.0061, 0.7285, 0.7473], ["O", 0.2193, 0.8986, 0.8579], ["Ga", 0.0737, 0.6426, 0.7747], ["O", 0.3404, 0.6593, 0.9651], ["O", 0.3325, 0.1773, 0.6283], ["O", 0.5235, 0.0069, 0.8385], ["Ga", 0.2108, 0.027, 0.9324], ["Ga", 0.8085, 0.8354, 0.8195], ["O", 0.9953, 0.0128, 0.9654], ["O", 0.1631, 0.3182, 0.9623], ["Ga", 0.5525, 0.0296, 0.9289], ["O", 0.6355, 0.5142, 0.6759], ["O", 0.167, 0.2583, 0.7317], ["Ga", 0.8128, 0.3499, 0.9382], ["Ga", 0.3302, 0.9854, 0.6545], ["Ba", 0.7998, 0.4772, 0.7107], ["Ga", 0.8308, 0.0018, 0.651], ["O", 0.1895, 0.9982, 0.7944], ["O", 0.6724, 0.8289, 0.9643], ["O", 0.1744, 0.6782, 0.9114], ["O", 0.5823, 0.0669, 0.7269], ["O", 0.688, 0.0274, 0.6693], ["O", 0.3909, 0.5216, 0.9137], ["Ga", 0.6852, 0.1867, 0.6532], ["Ga", 0.8943, 0.4873, 0.8241], ["O", 0.5169, 0.7547, 0.6924], ["O", 0.9608, 0.3288, 0.9192], ["O", 0.4877, 0.8338, 0.9208], ["O", 0.2739, 0.2056, 0.9127], ["O", 0.3041, 0.8295, 0.6814], ["Ga", 0.0023, 0.8918, 0.6876], ["Ga", 0.0147, 0.6737, 0.6463], ["O", 0.7193, 0.6382, 0.8255], ["O", 0.3437, 0.6725, 0.6312], ["O", 0.9014, 0.04, 0.9166], ["O", 0.0028, 0.1633, 0.6764], ["Ga", 0.5381, 0.6897, 0.9351], ["O", 0.3479, 0.9697, 0.9136], ["Ga", 0.6183, 0.9524, 0.704], ["O", 0.0319, 0.859, 0.9232], ["Ga", 0.5577, 0.6716, 0.7247], ["O", 0.7216, 0.6713, 0.7327], ["O", 0.1807, 0.0163, 0.672], ["O", 0.4931, 0.1594, 0.6749], ["Ba", 0.1851, 0.2483, 0.7988], ["O", 0.5252, 0.5086, 0.628], ["O", 0.942, 0.5162, 0.8616], ["Ga", 0.3748, 0.6772, 0.7793], ["Ga", 0.8547, 0.8703, 0.9389], ["Ga", 0.111, 0.872, 0.8255], ["O", 0.961, 0.3002, 0.7359], ["O", 0.4642, 0.3949, 0.7915], ["Ga", 0.9911, 0.6749, 0.9433], ["O", 0.8343, 0.8911, 0.7798], ["O", 0.9902, 0.5128, 0.9648], ["O", 0.3345, 0.312, 0.6743], ["O", 0.4877, 0.0138, 0.6294], ["Ba", 0.8571, 0.7023, 0.8786], ["Ga", 0.3431, 0.3301, 0.7133], ["Ga", 0.1712, 0.7699, 0.7148], ["O", 0.7533, 0.1179, 0.7858], ["Ba", 0.864, 0.1498, 0.8731], ["O", 0.7315, 0.3755, 0.7609], ["Ga", 0.5455, 0.3141, 0.7698], ["Ga", 0.0288, 0.3614, 0.6603], ["O", 0.687, 0.8254, 0.6283], ["Ga", 0.2843, 0.8158, 0.8832], ["O", 0.8256, 0.1587, 0.6272], ["O", 0.0024, 0.6842, 0.8095], ["O", 0.3152, 0.1499, 0.964], ["O", 0.4071, 0.4405, 0.8507], ["O", 0.3829, 0.5102, 0.724]]}, "definitions": "The barrier for holes is the channel's valence edge less the insulator's, and that for electrons is the insulator's conduction edge less the channel's. By our own rule, the glass's valence edge passes over one filled level for every 20 anions, which in oxides usually puts it 0.2 to 0.7 eV under the highest, and with nitrogen can put it further. Its conduction edge passes over up to as many empty levels that are spread over fewer than ten atoms.", "run_times": ["r²SCAN and HSE06 on the channel's crystal (8 atoms): 8 s on 16 vCPUs (Intel Xeon).", "melt, quench and vibrations of the glass with PET-MAD, 6 runs (120 atoms): 2,354 to 5,674 s each on 4 vCPUs (AMD EPYC).", "r²SCAN relaxation of the glass in the DFT code, 6 runs (120 atoms): 189 to 920 s each on 16 vCPUs (AMD EPYC, Intel Xeon).", "levels of the glass in the DFT code, once with HSE06 and twice with dielectric-dependent PBE0, 6 runs (120 atoms): 683 to 1,660 s each on 16 vCPUs (Intel Xeon).", "melt and quench of the insulator on the channel with PET-MAD, 10 runs (295 atoms): 1,328 to 2,209 s each on 16 vCPUs (AMD EPYC).", "r²SCAN relaxation of the stack in the DFT code, 10 runs (391 atoms): 235 to 447 s each on 16 vCPUs (Intel Xeon)."]}